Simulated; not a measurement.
{"formula": "Ba2H2BrCl", "space_group": "P4mm", "property": "refractive index and optical absorption", "method": {"name": "r²SCAN by independent particles, moved to HSE06's gap, without excitons, local fields, phonons or spin–orbit coupling", "program": "dft", "known_error": "In our tests on 54 crystals with direct gaps over 1.2 eV, it missed the refractive index measured below the gap by 3% on average, while Abbe numbers were about a quarter too high, and absorption near the edge was often only half the measured."}, "notes": ["The onsets rest on HSE06's gap, which is too narrow in such halides, and leave out excitons, which lower a real edge and so take back part of that error. In our tests on five, that gap lay from 1.5 eV under the measured edge of absorption to 0.3 above it.", "The remaining notes are on the crystal's structure and ground state.", "The gap in r²SCAN is typically 20 to 30% too narrow, by our tests."], "structure": {"cell": {"a": 4.477, "c": 7.334}, "sites": [["Ba", "1a", 0, 0, 0], ["Ba", "1b", 0.5, 0.5, 0.4], ["H", "2c", 0.5, 0, 0.2009], ["Br", "1a", 0, 0, 0.5479], ["Cl", "1b", 0.5, 0.5, 0.8599]], "relaxed_in": "r²SCAN", "starting_structure": "a calculated one from the Open Quantum Materials Database"}, "values": {"refractive_index_at_long_wavelengths": 1.86, "electronic_permittivity": 3.47, "refractive_index_at_589_nm": 1.9, "birefringence_at_long_wavelengths": 0.007, "birefringence_at_589_nm": 0.006, "abbe_number": 30, "onset_of_direct_absorption_at_1_per_μm_eV": 5.03, "onset_above_band_gap_eV": 0.67, "onset_of_direct_absorption_at_10_per_μm_eV": 5.8, "direct_absorption_at_589_nm_per_μm": 0, "efficiency_of_an_ideal_solar_cell_0.5_μm_thick_by_direct_absorption_percent": 0.0}, "ground_state": {"method": "r²SCAN", "program": "dft", "energy_above_hull_meV_per_atom": 6, "magnetic_order": "none"}, "notes_on_the_results": {"notes": ["Every transition is moved up by 0.66 eV, which makes the least direct gap 4.36 eV, as in HSE06. That is also its band gap.", "The transition across r²SCAN's least direct gap, at Z, is forbidden or nearly so: its Kane energy 2|p|²/m is under 0.01 eV. The first transition at that point whose mean Kane energy is 1 eV or more lies 0.64 eV higher.", "Direct absorption that is under 1 per μm, but can still matter in a thick piece, begins at the least direct gap of 4.36 eV.", "Some polarisation reaches 1 per μm at 4.99 eV, and at 5.61 eV all of them do, a spread of 0.62 eV. By axis, it is first reached at 5.61 eV across c and 4.99 eV along c.", "Up to 11 eV, the mean ε₂, smoothed by 0.1 eV, has peaks of 5.9 at 6.2 eV, 5.4 at 7.8 eV and 4.1 at 10.0 eV."]}, "run_times": {"this_property": ["HSE06 single point with band energies (6 atoms, 75 k-points, bands at 5 k-points): 9 s on 16 vCPUs (AMD EPYC).", "r²SCAN single point with independent-particle optics (6 atoms, 128 k-points, 56 bands, k·p interpolation between the k-points): 21 s on 4 vCPUs (AMD EPYC).", "r²SCAN single point with independent-particle optics (6 atoms, 128 k-points, 1 k-point for the optics, 25 empty bands): 9 s on 4 vCPUs (AMD EPYC).", "Together these used 4.4 vCPU-minutes."]}}